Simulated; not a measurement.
{"formula": "La2RhIrGe2", "space_group": "Pmc2_1", "property": "band gap", "method": {"name": "HSE06, without phonons or spin–orbit coupling", "program": "dft", "known_error": "In our tests HSE06 closed several narrow gaps, of up to 0.3 eV, and an optical one of 0.75 eV. A zero can also be false where the real crystal has a lower symmetry."}, "structure": {"cell": {"a": 4.58, "b": 7.372, "c": 7.378}, "sites": [["La", "2a", 0, 0.0637, 0], ["La", "2b", 0.5, 0.4429, 0.055], ["Rh", "2a", 0, 0.3404, 0.7173], ["Ir", "2b", 0.5, 0.1583, 0.3343], ["Ge", "2a", 0, 0.3338, 0.3545], ["Ge", "2b", 0.5, 0.1614, 0.7001]], "relaxed_in": "r²SCAN", "starting_structure": "a guess, made by putting other elements into another crystal's structure, and relaxing or resizing it with learned potentials"}, "values": {"band_gap_eV": 0.0, "band_gap_with_spin_orbit_eV": null}, "ground_state": {"method": "r²SCAN", "program": "dft", "energy_above_hull_meV_per_atom": 49, "band_gap_eV": 0.0, "band_gap_with_spin_orbit_eV": 0.0, "magnetic_order": "none"}, "notes_on_the_results": {"notes": ["HSE06 with spin–orbit coupling wasn't run, since so plain a metal would have no gap with it either."]}, "run_times": {"this_property": ["HSE06 single point with band energies (12 atoms, 54 k-points, bands at 9 k-points): 42 s on 16 vCPUs (AMD EPYC)."]}}